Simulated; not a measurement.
{"material": "amorphous As₄₆Te₅₄", "family": "selector and phase-change alloys", "design": {"base": "Te", "second": "As", "second_percent": 46, "third": null, "third_percent": 0, "fourth": null, "fourth_percent": 0}, "nominal_atomic_percent": {"As": 46.0, "Te": 54.0}, "method": "One cell of this glass. A learned potential (a NEP) made a melt of about 100 atoms at 1400 K. The DFT code then cooled it on r²SCAN+rVV10's own forces, from 1200 to 300 K at 14 K/ps under 0.3 GPa, at Γ, with large-core PAW datasets, a cutoff of 300 eV, a smearing of 0.15 eV, steps of 12 fs and a loose convergence of the electrons. It then relaxed the atoms and the volume at 0 K, with its usual datasets. One cell's values scatter about the glass's. The load was chosen to bring six trial glasses near their measured densities when a learned potential cooled them. So fast a quench leaves more disorder than a real glass has, and the composition may really crystallise or unmix. The DFT code calculated the cells in r²SCAN+rVV10 at Γ, without spin. A cell counts as relaxed if no force is over 0.15 eV/Å. A learned potential proposes how the ions follow a strain or a field, and directions in which it slides are pinned. That can leave one cell's modulus a fifth too high. The moduli are Voigt's averages, an upper bound. Neighbours are counted within 0.4 Å of the sum of their covalent radii but not across four-membered rings, and their means are over the atoms. The mean bond length averages each kind of bond's median. The formation energy is from the elements' crystals, in the same build and at the same cutoff but on their own k-meshes, with no correction. The electrons' responses are plain r²SCAN's. ε∞ and the Born charges are by perturbation theory, on a shifted 2×2×2 mesh. The spectrum is the DFT code's, of independent electrons on a 2×2×2 mesh, with the empty bands raised by HSE06's shift. Tauc's line is fitted where α is 100,000 to 400,000 per cm. The index is at 1550 nm, from that spectrum alone. The index leaves out the defects' absorption, below the Tauc gap or under 0.25 eV in r²SCAN. From that cut up to the foot of the range of Tauc's fit, or to 0.2 eV above the cut if that is higher, ε₂ is capped by a curve of Tauc's form, (1 − cut/E)², which is scaled to meet the spectrum there, so that ε₂ falls to zero with no step. That shape is a choice. The cut, and the share of ε₂ that the cap keeps, are the whole glass's. A nearly gapless cell's index can be a fifth from the others'. In plain r²SCAN this cell's gap is 0.63 eV at Γ, but 0.50 eV on the spectrum's mesh, so a gap at Γ overstates its band gap.", "check_against_measurements": "None of these values has been checked against measurements.", "atoms_in_the_cell": {"As": 46, "Te": 54}, "density_g_per_cm3": 5.176, "youngs_modulus_gpa": null, "mean_coordination": 2.5, "mean_bond_length_angstrom": 2.625, "formation_energy_ev_per_atom": 0.113, "static_dielectric_constant": 19.271, "refractive_index": 3.931, "tauc_gap_ev": 0.799, "bulk_modulus_gpa": null, "shear_modulus_gpa": null, "electronic_dielectric_constant": 14.089, "hse06_gap_between_levels_at_gamma_ev": 0.912, "failures": [], "structure_relaxed_by_dft": {"cubic_cell_side_angstrom": 14.912, "positions_angstrom": {"As": [[9.238, 9.593, 6.389], [7.486, 0.145, 0.497], [1.055, 6.838, 0.38], [2.372, 5.729, 12.029], [0.885, 14.499, 14.387], [7.761, 12.791, 1.575], [0.788, 9.16, 5.482], [9.163, 5.312, 5.474], [4.701, 12.815, 5.494], [12.743, 1.889, 8.801], [8.117, 9.299, 9.946], [14.438, 6.434, 7.736], [4.777, 7.939, 9.548], [3.22, 13.666, 3.709], [5.472, 7.176, 11.756], [7.366, 6.864, 4.76], [3.739, 1.726, 4.381], [8.572, 2.376, 7.74], [8.77, 11.855, 14.442], [7.861, 7.13, 11.21], [1.956, 0.231, 5.253], [10.313, 11.629, 7.366], [11.618, 14.668, 8.286], [0.877, 11.617, 5.911], [14.064, 8.853, 7.287], [7.113, 9.566, 7.62], [1.241, 0.64, 12.192], [12.942, 11.333, 9.138], [13.433, 5.438, 13.632], [3.219, 3.986, 5.248], [4.894, 1.839, 13.132], [8.521, 5.362, 1.536], [7.084, 14.675, 4.011], [10.271, 12.397, 3.716], [4.696, 4.866, 11.625], [11.913, 11.736, 5.479], [12.361, 1.543, 13.059], [1.671, 11.791, 3.564], [10.692, 2.365, 14.679], [0.853, 3.598, 8.232], [6.82, 1.62, 2.397], [7.436, 3.583, 5.839], [12.874, 6.87, 1.86], [0.837, 3.472, 5.747], [10.943, 13.02, 14.598], [11.303, 10.589, 10.824]], "Te": [[10.582, 8.479, 9.477], [14.156, 12.63, 13.457], [4.804, 0.374, 0.387], [5.743, 10.3, 13.254], [14.168, 1.597, 0.05], [14.545, 13.223, 2.685], [2.346, 6.962, 9.684], [7.598, 13.083, 12.411], [2.572, 4.145, 2.621], [3.008, 12.085, 7.36], [4.686, 9.702, 4.591], [4.802, 10.407, 10.52], [3.236, 12.326, 13.793], [8.559, 13.484, 6.813], [12.634, 9.516, 12.817], [8.711, 2.254, 12.974], [6.318, 5.29, 2.904], [9.057, 8.0, 1.884], [2.977, 7.737, 13.729], [12.557, 3.848, 11.771], [11.254, 8.138, 3.523], [6.294, 5.89, 6.947], [5.496, 0.566, 6.056], [3.109, 8.089, 6.182], [0.208, 9.906, 9.483], [10.339, 4.492, 3.249], [3.353, 14.119, 11.503], [3.781, 0.788, 8.911], [11.879, 5.588, 7.976], [11.471, 11.253, 1.62], [0.313, 0.957, 3.365], [14.004, 7.325, 11.803], [14.747, 5.855, 5.225], [5.531, 4.3, 14.037], [2.323, 6.94, 2.691], [6.824, 12.112, 8.469], [3.487, 3.497, 8.532], [6.705, 2.704, 9.568], [10.514, 0.186, 1.27], [1.16, 10.611, 13.166], [0.337, 1.077, 8.543], [2.421, 2.635, 13.467], [5.404, 11.671, 1.448], [8.279, 10.733, 4.206], [4.492, 8.847, 1.888], [11.247, 6.512, 14.727], [13.161, 13.667, 10.259], [8.284, 8.722, 13.263], [12.821, 14.151, 5.998], [12.101, 3.206, 6.634], [9.128, 4.196, 9.489], [9.552, 14.889, 11.659], [8.956, 1.636, 4.085], [14.412, 8.875, 0.988]]}}, "notes_on_the_results": {"why_null": "Values of youngs_modulus_gpa, bulk_modulus_gpa and shear_modulus_gpa that aren't known to be sound are left out."}, "run_times": ["melt and quench on a learned NEP in LAMMPS, and an anneal on PET-MAD-S 1.6, of which only 4 hot melts are used here, 6 runs (100 atoms): 926 to 1,060 s each on 4 vCPUs (AMD EPYC).", "r²SCAN+rVV10 dynamics in the DFT code, for one of a quench's four stages, 16 runs (100 atoms): 154 to 243 s each on one H100.", "r²SCAN+rVV10 relaxation, 4 runs (100 atoms): 200 to 348 s each on 8 vCPUs (Intel Xeon).", "r²SCAN optical spectrum and HSE06 levels in the DFT code, 4 runs (100 atoms): 124 to 478 s each on 16 vCPUs (AMD EPYC, Intel Xeon).", "r²SCAN+rVV10 elastic constants in the DFT code, with the ions' moves proposed by the learned potential PET-MAD-S 1.6, 4 runs (100 atoms): 208 to 424 s each on 16 vCPUs (AMD EPYC, Intel Xeon).", "r²SCAN response to a field in the DFT code, 4 runs (100 atoms): 22 to 36 s each on one H100.", "r²SCAN+rVV10 force constants in the DFT code, along moves proposed by the learned potential PET-MAD-S 1.6, 4 runs (100 atoms): 155 to 231 s each on 16 vCPUs (AMD EPYC, Intel Xeon)."]}